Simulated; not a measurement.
{"formula": "La2O3", "space_group": "P-3m1", "property": "a dopant's or impurity's charge states, levels and formation energy", "of": {"defect": "Li on La's site"}, "series": ["Guests on La's site in La2O3 (P-3m1)", "Li on La's site in different crystals"], "results": {"r²SCAN": {"method": {"name": "r²SCAN supercell at one k-point, searched from several starting structures in PBEsol, corrected for its size, and set against HSE06's band edges, with the energies of the states that are stable or nearly so from a larger supercell of 120 atoms", "program": "VASP 6.6.1 for the supercells and the alignment of the band edges, and our DFT code for the host's permittivities, gap in HSE06 and competing phases, with our own scripts for the search, the relaxations and the size correction", "known_error": "As it's run here, against 16 measured levels of s and p elements on a site (12 in Si or Ge), this method was 0.09 eV off on average, or 7% of the gap (34% at worst), where guessing mid-gap is 31% off. That passed our mark. It gave no value for 2 more. The tests of the method as it's run here weren't blind: the calculation, and our rules for which values count, were refined after results on those cases had been seen, though nothing was fitted to them. Formation energies were checked only for 8 interstitial 3d metals in Si, and were 0.43 eV (16%) from measured ones on average, and mostly too low.", "formation_energies": "They are VASP's, all lowered by 0.06 eV, which is our DFT code's difference from it on single points at a charge of −2, each with its own elements. That is because VASP's PAW files here are lighter."}, "values": {"host_band_gap_in_HSE06_eV": 5.28, "stable_charges": [0, -2], "further_charges_may_be_stable": true, "transition_levels": [{"charges": "0/-2", "above_valence_band_eV": 1.36, "below_conduction_band_eV": 3.92}], "formation_energy_with_fermi_level_at_valence_band_top_eV": {"0": 2.54, "-2": 5.26}, "formation_energy_with_fermi_level_in_mid_gap_eV": -0.03, "growth_for_these_energies": {"favours_the_defect": "most", "chemical_potentials_from_elements_at_0_K_eV": {"Li": -2.42, "La": -7.53}, "in_equilibrium_with": ["O₂ gas at 1000 K and 1 bar", "solid Li₂O from the Materials Project"]}}, "bader_charges": {"method": "Bader's partition of r²SCAN's density in our DFT code, on VASP's structures and spins, in units of e. They are usually much smaller than formal charges.", "by_the_cell's_charge": {"+1": {"guest": 0.9, "atom_that_it_replaces": 2.09, "nearest_neighbours": [{"element": "O", "count": 4, "mean_charge": -1.16, "in_the_perfect_crystal": -1.37}]}, "0": {"guest": 0.91, "atom_that_it_replaces": 2.09, "nearest_neighbours": [{"element": "O", "count": 4, "mean_charge": -1.24, "in_the_perfect_crystal": -1.37}]}, "−2": {"guest": 0.91, "atom_that_it_replaces": 2.09, "nearest_neighbours": [{"element": "O", "count": 4, "mean_charge": -1.41, "in_the_perfect_crystal": -1.37}]}}}, "second_code": {"method": "Our DFT code repeated the stable states in r²SCAN as single points on VASP's structures and spins, with its own PAW files and its own energies of the elements. It then searched each for a lower electronic state, with the spin free and the atoms held. The structures, the band edges, any change in a larger supercell and any hydrogen-like estimate are taken from the first calculation, so those aren't checked.", "levels_above_valence_band": {"(0/−2)": {"VASP_eV": 1.36, "dft_eV": 1.37, "difference_as_percent_of_the_gap": 0.2}}, "formation_energy_from_the_elements_in_mid_gap": {"VASP_eV": 5.14, "dft_eV": 5.08, "difference_as_percent": -1.2}, "search_by_charge": {"+1": "It found no state more than 0.05 eV lower.", "0": "It found no state more than 0.05 eV lower.", "−2": "It found no state more than 0.05 eV lower."}}, "g0w0": {"method": "Our DFT code ran G₀W₀ from r²SCAN, without spin–orbit coupling, on the host's own cell, with a k-mesh of 5×5×4, and on the defect's closed shells, with the supercell's 60 sites and one k-point. A closed shell's quasiparticle gives the level with the atoms held, and our own code corrects that for the cell's size, taking its charge as a point. VASP's energy of the relaxation that follows is added where an electron leaves, and subtracted where one arrives. A level that takes several electrons at once is the mean of its steps. These levels weren't converged in the cell's size or checked against measurements, and a d or f level can depend strongly on the functional from which G₀W₀ starts.", "host's_gap_eV": 5.56, "levels": {"(0/−2)": {"r²SCAN's_level_as_percent_of_HSE06's_gap": 26, "G₀W₀'s_level_above_its_valence_band_eV": 1.37, "as_percent_of_its_gap": 25, "steps": [{"from_charge": 0, "to_charge": -1, "G₀W₀'s_level_with_the_atoms_held_eV": 5.49, "r²SCAN's_relaxation_energy_eV": 3.13, "change_in_a_larger_supercell_eV": -0.03}, {"from_charge": -2, "to_charge": -1, "G₀W₀'s_level_with_the_atoms_held_eV": 0.25, "r²SCAN's_relaxation_energy_eV": 0.17, "change_in_a_larger_supercell_eV": 0.01}]}}}}, "HSE06": {"method": {"name": "HSE06 supercell at one k-point, with the atoms relaxed from where r²SCAN left them after a search in PBEsol, and corrected for its size, with r²SCAN's changes of energy in a larger supercell of 120 atoms", "program": "Our DFT code, after the semilocal runs in VASP 6.6.1, with our own scripts for the search, the relaxations and the size correction", "known_error": "As it's run here, against 18 measured levels of s and p elements on a site (13 in Si or Ge), this method was 0.08 eV off on average, or 9% of the gap (36% at worst), and mostly too high, where guessing mid-gap is 32% off. That passed our mark. The tests of the method as it's run here weren't blind: the calculation, and our rules for which values count, were refined after results on those cases had been seen, though nothing was fitted to them."}, "values": {"host_band_gap_eV": 5.23, "stable_charges": null, "transition_levels": [{"charges": "+2/+1", "above_valence_band_eV": null, "below_conduction_band_eV": null}, {"charges": "+1/0", "above_valence_band_eV": null, "below_conduction_band_eV": null}, {"charges": "0/-2", "above_valence_band_eV": 1.48, "below_conduction_band_eV": 3.75}]}}, "DD-RSH-CAM": {"method": {"name": "DD-RSH-CAM supercell at one k-point, with the atoms relaxed from where r²SCAN left them after a search in PBEsol, and corrected for its size, with r²SCAN's changes of energy in a larger supercell of 120 atoms", "program": "Our DFT code, after the semilocal runs in VASP 6.6.1, with our own scripts for the search, the relaxations and the size correction", "known_error": "As it's run here, against 16 measured levels of s and p elements on a site (13 in Si or Ge), this method was 0.10 eV off on average, or 10% of the gap (42% at worst), and mostly too high, where guessing mid-gap is 31% off. That passed our mark. It gave no value for 2 more. The tests of the method as it's run here weren't blind: the calculation, and our rules for which values count, were refined after results on those cases had been seen, though nothing was fitted to them."}, "values": {"host_band_gap_eV": 6.23, "stable_charges": null, "transition_levels": [{"charges": "+2/+1", "above_valence_band_eV": null, "below_conduction_band_eV": null}, {"charges": "+1/0", "above_valence_band_eV": null, "below_conduction_band_eV": null}, {"charges": "0/-2", "above_valence_band_eV": 2.25, "below_conduction_band_eV": 3.98}]}}}, "agreement": "This defect has no settled list of stable charges in HSE06 or DD-RSH-CAM, so the functionals aren't compared on those, or on whether it has donor or acceptor levels. The one level that can be compared is (0/−2): r²SCAN, HSE06 and DD-RSH-CAM put it 26%, 28% and 36% of the way up their gaps, and differ by 10% of the gap. Levels that aren't settled in HSE06 and DD-RSH-CAM are left out of this comparison, and may differ more. These results aren't independent: the hybrids start from r²SCAN's structures and spins, or from each other's, and try no other charge, and r²SCAN takes HSE06's band edges.", "formation_energy_from_the_elements_in_mid_gap": {"about": "The guest comes from its element at 0 K, and any atom that it replaces returns to its own, so no compound limits their chemical potentials. The Fermi level is in the middle of HSE06's gap, and each method has its own lowest charge there. The elements have r²SCAN's structures and magnetic orders in each method, but for weak moments and moves worth under 0.05 eV, and any change that r²SCAN found in a larger supercell is added in each. Unless it's noted otherwise, the r²SCAN and rev-vdW-DF2 values are VASP's, shifted by our DFT code's difference from it on single points in r²SCAN. The HSE06 value comes from the same code and supercells as its levels, with no dispersion forces. The rev-vdW-DF2 value comes from single points in VASP on r²SCAN's structures and spins, at each charge within 0.5 eV of the lowest in r²SCAN. HSE06's and rev-vdW-DF2's formation energies haven't been checked against measurements. HSE06's value rests on elemental La, and a hybrid is poorly suited to a metal with partly filled d bands.", "r²SCAN": {"program": "VASP, shifted towards our DFT code", "charge": -2, "energy_eV": 5.08}, "HSE06": {"program": "our DFT code", "charge": -2, "energy_eV": 5.07, "by_charge_with_fermi_level_at_valence_band_top_eV": {"0": 7.33, "−2": 10.3}}, "rev-vdW-DF2": {"program": "VASP, shifted towards our DFT code", "charge": -2, "energy_eV": 4.57}, "agreement": {"on_the_sign": "they agree", "spread_eV": 0.51, "spread_as_percent_of_the_mean_size": 10}}, "explaining_quantities": {"about": "These are for the first supercell, and the charges that came out stable, except those whose energy is only an estimate. Each functional relaxes from the last one's structure, and stops once it's predicted to gain under 8 meV more (16 in r²SCAN, after its first step), so distances may be a few hundredths of an Å off its own minimum, or still the last one's. One k-point can split bonds that should be equal, by as much as 6% for a soft centre in a narrow gap, and so a splitting of that size doesn't show a real distortion. A guest's move off its site may be false too. Orbitals are Kohn–Sham ones at the supercell's one k-point, which misses the band edges, and count from that functional's own valence-band top with no correction for the cell's charge, so they aren't transition levels. The nearest atoms needn't all be bonded.", "host_band_edges_on_r²SCAN's_structure_with_the_mean_potentials_aligned": {"r²SCAN": {"valence_band_top_eV": 0.0, "conduction_band_bottom_eV": 4.24}, "HSE06": {"valence_band_top_eV": -0.69, "conduction_band_bottom_eV": 4.59}}, "host_static_permittivity_in_r²SCAN_principal_values": [26.0, 26.0, 26.7], "r²SCAN": {"moments_and_shares": "within VASP's atomic spheres", "nearest_atoms_of_the_replaced_atom_Å": {"O": [2.36, 2.37, 2.36, 2.45, 2.73, 2.73, 2.73]}, "by_charge": {"+1": {"is_settled": false, "nearest_atoms_Å": {"O": [1.98, 1.99, 2.09, 2.11, 3.03, 3.15], "La": [3.21]}, "guest_off_its_site_Å": 0.68, "largest_move_of_a_host_atom_Å": 1.81, "the_cell's_moment_μB": 1, "moment_on_the_guest_μB": 0.0, "highest_filled_orbital": {"eV": 0.01, "percent_on_the_guest": 0}, "lowest_empty_orbital": {"eV": 0.39, "percent_on_the_guest": 0}}, "0": {"nearest_atoms_Å": {"O": [1.99, 2.01, 2.14, 2.2, 3.11, 3.18], "La": [3.26]}, "guest_off_its_site_Å": 0.58, "largest_move_of_a_host_atom_Å": 1.84, "the_cell's_moment_μB": 0, "highest_filled_orbital": {"eV": 0.1, "percent_on_the_guest": 0}, "lowest_empty_orbital": {"eV": 3.99, "percent_on_the_guest": 1}}, "-2": {"nearest_atoms_Å": {"O": [2.06, 2.16, 2.16, 2.17], "La": [3.28, 3.29, 3.29]}, "guest_off_its_site_Å": 0.74, "largest_move_of_a_host_atom_Å": 0.36, "the_cell's_moment_μB": 0, "highest_filled_orbital": {"eV": 0.03, "percent_on_the_guest": 0}, "lowest_empty_orbital": {"eV": 4.39, "percent_on_the_guest": 0}}}}, "HSE06": {"moments_and_shares": "Hirshfeld's and Voronoi's, in our DFT code", "nearest_atoms_of_the_replaced_atom_Å": {"O": [2.36, 2.36, 2.36, 2.44, 2.73, 2.73, 2.73]}, "by_charge": {"+2": {"is_settled": false, "nearest_atoms_Å": {"O": [1.95, 1.99, 2.04, 2.14, 3.05, 3.05], "La": [3.16]}, "guest_off_its_site_Å": 0.72, "largest_move_of_a_host_atom_Å": 1.82, "the_cell's_moment_μB": 2, "moment_on_the_guest_μB": 0.01, "highest_filled_orbital": {"eV": 0.0, "percent_on_the_guest": 0}, "lowest_empty_orbital": {"eV": 1.55, "percent_on_the_guest": 1}}, "+1": {"is_settled": false, "nearest_atoms_Å": {"O": [1.97, 2.0, 2.07, 2.13, 3.01, 3.18], "La": [3.19]}, "guest_off_its_site_Å": 0.72, "largest_move_of_a_host_atom_Å": 1.82, "the_cell's_moment_μB": 1, "moment_on_the_guest_μB": 0.0, "highest_filled_orbital": {"eV": -0.01, "percent_on_the_guest": 0}, "lowest_empty_orbital": {"eV": 2.18, "percent_on_the_guest": 1}}, "0": {"is_settled": false, "nearest_atoms_Å": {"O": [1.99, 2.01, 2.15, 2.22, 3.11, 3.23], "La": [3.24]}, "guest_off_its_site_Å": 0.59, "largest_move_of_a_host_atom_Å": 1.85, "the_cell's_moment_μB": 0, "highest_filled_orbital": {"eV": 0.06, "percent_on_the_guest": 0}, "lowest_empty_orbital": {"eV": 5.26, "percent_on_the_guest": 2}}, "-2": {"is_settled": false, "nearest_atoms_Å": {"O": [2.05, 2.15, 2.15, 2.16], "La": [3.27, 3.27, 3.27]}, "guest_off_its_site_Å": 0.75, "largest_move_of_a_host_atom_Å": 0.36, "the_cell's_moment_μB": 0, "highest_filled_orbital": {"eV": 0.03, "percent_on_the_guest": 0}, "lowest_empty_orbital": {"eV": 5.45, "percent_on_the_guest": 0}}}}, "DD-RSH-CAM": {"moments_and_shares": "Hirshfeld's and Voronoi's, in our DFT code", "nearest_atoms_of_the_replaced_atom_Å": {"O": [2.36, 2.36, 2.36, 2.44, 2.73, 2.73, 2.73]}, "by_charge": {"+2": {"is_settled": false, "nearest_atoms_Å": {"O": [1.93, 1.98, 2.05, 2.16, 3.05, 3.07], "La": [3.13]}, "guest_off_its_site_Å": 0.75, "largest_move_of_a_host_atom_Å": 1.85, "the_cell's_moment_μB": 2, "moment_on_the_guest_μB": 0.01, "highest_filled_orbital": {"eV": 0.0, "percent_on_the_guest": 0}, "lowest_empty_orbital": {"eV": 3.44, "percent_on_the_guest": 1}}, "+1": {"is_settled": false, "nearest_atoms_Å": {"O": [1.95, 1.99, 2.08, 2.14, 3.03], "La": [3.16, 3.18]}, "guest_off_its_site_Å": 0.73, "largest_move_of_a_host_atom_Å": 1.85, "the_cell's_moment_μB": 1, "moment_on_the_guest_μB": 0.0, "highest_filled_orbital": {"eV": 0.0, "percent_on_the_guest": 0}, "lowest_empty_orbital": {"eV": 3.83, "percent_on_the_guest": 1}}, "0": {"is_settled": false, "nearest_atoms_Å": {"O": [1.99, 1.99, 2.17, 2.24, 3.12, 3.25], "La": [3.22]}, "guest_off_its_site_Å": 0.59, "largest_move_of_a_host_atom_Å": 1.87, "the_cell's_moment_μB": 0, "highest_filled_orbital": {"eV": 0.04, "percent_on_the_guest": 0}, "lowest_empty_orbital": {"eV": 6.35, "percent_on_the_guest": 1}}, "-2": {"is_settled": false, "nearest_atoms_Å": {"O": [2.04, 2.16, 2.16, 2.17], "La": [3.26, 3.26, 3.26]}, "guest_off_its_site_Å": 0.76, "largest_move_of_a_host_atom_Å": 0.36, "the_cell's_moment_μB": 0, "highest_filled_orbital": {"eV": 0.01, "percent_on_the_guest": 0}, "lowest_empty_orbital": {"eV": 6.5, "percent_on_the_guest": 0}}}}}, "structure": {"host": {"relaxed_in": "r²SCAN", "relaxed_by": "our DFT code", "cell": {"a": 3.935, "c": 6.127}, "sites": [["La", "2d", "1/3", "2/3", 0.2462], ["O", "1a", 0, 0, 0], ["O", "2d", "1/3", "2/3", 0.6461]], "starting_structure": "a calculated one from the Materials Project"}, "defect_in_r²SCAN": {"supercell_vectors_Å": [[7.871, 0.0, -6.127], [-3.935, 6.816, -6.127], [3.935, 6.816, 6.127]], "the_16_nearest_atoms_from_the_guest_by_charge_Å": {"+1, not settled": [["O", -0.48, -0.18, 1.92], ["O", 1.58, -1.2, 0.15], ["O", -0.3, 2.07, 0.02], ["O", -1.1, -1.36, -1.18], ["O", -0.39, -2.24, -2.01], ["O", 1.91, 1.05, -2.28], ["La", 1.51, -1.26, 2.53], ["La", -0.39, 2.08, 2.44], ["La", 3.47, -0.06, -0.5], ["O", -2.65, 1.11, -2.21], ["La", 1.56, 3.31, -0.55], ["La", 1.65, -3.45, -0.49], ["La", -2.34, -1.2, 2.82], ["La", -2.3, 3.26, -0.58], ["O", 3.51, -0.07, 1.99], ["La", -0.37, 2.14, -3.48]], "0": [["O", 1.66, -1.07, 0.21], ["O", -0.4, -0.08, 1.97], ["O", -1.1, -1.39, -1.2], ["O", -0.25, 2.18, 0.08], ["O", -0.29, -2.3, -2.07], ["O", 2.0, 1.14, -2.2], ["La", 1.6, -1.13, 2.6], ["La", -0.31, 2.18, 2.49], ["La", 3.55, 0.07, -0.43], ["O", -2.64, 1.3, -2.09], ["La", 1.67, -3.31, -0.44], ["La", -2.27, -1.1, 2.87], ["La", 1.63, 3.43, -0.46], ["La", 1.72, -0.97, -3.52], ["La", -2.23, 3.35, -0.51], ["La", -0.31, 2.3, -3.43]], "-2": [["O", 0.0, 0.0, 2.06], ["O", -0.01, 2.16, -0.04], ["O", -1.86, -1.1, -0.04], ["O", 1.89, -1.07, -0.04], ["La", -0.01, 2.29, 2.36], ["La", -1.98, -1.16, 2.36], ["La", 2.0, -1.14, 2.36], ["O", -2.2, 1.23, -2.41], ["O", 2.17, 1.29, -2.41], ["O", 0.04, -2.53, -2.41], ["La", -3.84, -0.05, -0.72], ["La", 1.89, 3.35, -0.72], ["La", 1.96, -3.31, -0.72], ["La", -1.95, 3.32, -0.75], ["La", -1.89, -3.35, -0.75], ["La", 3.86, 0.03, -0.75]]}}}, "notes": {"on all the methods": ["Charges from +2 to −2 were calculated, in a supercell of 60 atoms whose images lie 10.0 Å apart. There, at one mean-value k-point, away from Γ, VASP relaxed 74 defect structures with PBEsol, and then, with r²SCAN, the best at each charge that the defect held. A relaxation stops, often at its first step in the second functional, once it is predicted to gain under 4 meV more in the first or 8 meV in the second (16 after its first step), and that gain is counted. One that runs out of steps may have up to 50 meV left. The size correction (after Kumagai and Oba) uses a static permittivity of 26 to 27 by axis. Of the structures in PBEsol, 48 began from random distortions, at charges of +2, +1, 0 and −2, and 32 of these came to no usable end. Where PBEsol left other forms near the best there, the lowest few were relaxed in r²SCAN too. Last, three in PBEsol began from the best structure of a nearby charge. That stage found no clearly lower state that is counted. Since the first supercell's size can decide between close structures, two more of them, at a charge of −2, were relaxed in r²SCAN in a larger one too. No clearly lower state came of that.", "Much of the conduction-band bottom lies on La, whose 4f levels r²SCAN misplaces, so the defect's levels are less sure than usual.", "This Li has no valence electron left to give once the defect's charge is −2, so at 0 the further holes are on the host's atoms.", "Only the nearest neighbours are listed, so longer bonds may be left out.", "Every value leaves out spin–orbit coupling, which in r²SCAN hardly changes the host's gap.", "The host was relaxed with its symmetry kept. On a coarser k-mesh that both codes took, VASP's gap with the supercell's PAW files differs from our DFT code's in HSE06 by +0.012 eV (+0.2%), and in DD-RSH-CAM by +0.013 eV (+0.2%).", "DD-RSH-CAM's share of exact exchange comes from the electronic permittivity in r²SCAN, and wasn't made self-consistent. Fitted to the screening in the random-phase approximation on r²SCAN's bands, its inverse range is 1.44 Å⁻¹.", "The search can still miss a lower structure. In 91 settled defects of a random sample, twelve further random starting structures at each charge that they held lowered the least energy at some Fermi level by over 0.1 eV in 11, in r²SCAN's first supercell. The median of those falls was 0.4 eV (17% of the gap), and the largest 1.9 eV. Counting unstable charges too, 27 of 424 states fell by over 0.1 eV. This record's values include no such further random structures.", "To scale any error here, 0.1 eV is 1.9% of this crystal's gap in HSE06. The tests and other runs of ours that the methods' notes cite mostly used earlier builds of the programs."], "on r²SCAN": ["Aligned by the mean electrostatic potential, HSE06's valence-band top lies 0.69 eV below r²SCAN's, and its conduction-band bottom 0.35 eV above r²SCAN's, whose gap is 4.24 eV with the supercell's settings. Unless it is said below, a deep level stays put while those edges move, so its depth changes by that edge's shift.", "With r²SCAN, VASP also relaxed the states that are stable or nearly so in a larger supercell, of 120 atoms whose images lie 13.6 Å apart, and corrected them likewise. That changed their energies by +0.15 eV at +1, +0.10 eV at 0, +0.07 eV at −1, −0.01 eV at −1 with the hole trapped and +0.07 eV at −2. The results include those changes, while the structures and the relaxation that follows a capture are the first cell's. Any other charge takes the change of the nearest one that was repeated without a trapped carrier. Counting from the valence-band top, the first cell alone gave (+1/0) at 0.87 eV; (0/−2) at 1.37 eV. Not all of that is settled.", "The level (0/−2) takes more than one electron at once (negative U), and there the charge −1 lies 0.28 eV higher with its hole self-trapped (and its self-interaction taken out).", "At a charge of −2, it has 4 O at 2.06 to 2.17 Å, where La had 7 O at 2.37 to 2.73 Å (of which 3 O are now 3.49 Å away), and lies 0.7 Å off the site. At a charge of 0, it has 4 O at 1.99 to 2.20 Å, where La had 7 O at 2.37 to 2.73 Å (of which 3 O are now 3.11 to 3.61 Å away), and lies 0.6 Å off the site, and one O atom has moved 1.8 Å off its site, and two O have formed a bond of 1.50 Å. At a charge of +1, with one unpaired electron and 69% of the atoms' spin on two O, it has 4 O at 1.98 to 2.11 Å, where La had 7 O at 2.37 to 2.73 Å (of which 3 O are now 3.03 to 3.63 Å away), and lies 0.7 Å off the site, and one O atom has moved 1.8 Å off its site, and two O have formed a bond of 1.40 Å.", "The following capture's numbers are only for information, and aren't settled, since one of its two states is never stable. At a charge of −1 the defect can capture an electron from the conduction-band bottom, which frees 4.21 eV. The atoms then move, by 3.3 amu^½ Å in mass-weighted distance, and give 0.98 eV to phonons, so the emission peaks at 3.23 eV. Of that relaxation, 0.39 eV is the correction for the cell's size, mostly for the ions' polarisation beyond it. The motion and its forces are only those within the cell. By the forces that set off that motion, the phonons' mean energy is 42 meV, and so the Huang–Rhys factor is 23. That makes the band 0.48 eV wide at half its height in the cold, and 0.58 eV at 300 K. The two states' parabolas cross 2.7 eV up, which is the classical barrier to capture without light. Any error in HSE06's gap passes into these energies. This capture is at the level (−1/−2), 1.07 eV above the valence-band top and 4.21 eV below the conduction-band bottom. That isn't among the levels above, since the state at a charge of −1 misses being stable by 0.28 eV where it comes nearest. In that state the hole traps itself. 75% of its orbital is on one O, with 6% on one La nearby. The O's 5 bonds to La, of 2.41 to 2.77 Å, lengthen by between 0.04 and 0.20 Å.", "At a charge of +1, but for the move of the valence-band top to HSE06's, holes are bound hardly more deeply than in the perfect crystal, if at all, and may lie on the host. So that charge isn't counted. Whether a charge more positive than 0 is stable isn't known, since that turns on an energy that this method can't give.", "These numbers aren't settled, and are only for information. With the Fermi level at the valence-band top, the formation energy came out at 1.71 eV at a charge of +1. Counted from the valence-band top, the runs put the level (+1/0) at 0.83 eV.", "With the Fermi level at the valence-band top, the formation energy is 4.18 eV at a charge of −1. By these runs that charge is never stable.", "O₂ is taken as no richer than at 1000 K and 1 bar, and all else is at 0 K. With the Fermi level less than 2.66 eV below the conduction-band bottom its energy is below zero, so it would form until it had pushed the Fermi level back.", "HSE06 often makes so wide a gap too narrow, by a few tenths of an eV or, in the widest, by over 2 eV, so levels may lie further from one edge or both than is given, and one just inside the true gap may be missed. The edges' error also passes into the formation energies of charged states, and of those with a shallow or localised carrier.", "The chemical potentials rest on energies at 0 K in r²SCAN, by our DFT code, of the elements, the host and any competing phases, each relaxed within its symmetry and searched for lower magnetic states in small cells. Those phases were picked from lists of known and predicted crystals by earlier calculations and learned potentials' estimates, so one may have been missed. Unmeasured cells that seem to be only the host with a little of the guest weren't counted.", "Between the charges +1 and 0 this Li's Bader charge changes by only 0.01 e, so the carriers that make that difference probably lie mostly on the host's atoms.", "Between the charges 0 and −2 this Li's Bader charge changes by only 0.01 e, so the carriers that make that difference probably lie mostly on the host's atoms."], "on HSE06": ["Our DFT code then relaxed the perfect cell and six of the defect's structures in HSE06, on the same lattice. The perfect cell's atoms moved by up to 0.01 Å, which gained 0.01 eV, and the defect's structures were given the same moves beforehand. The valence-band top and the gap of 5.23 eV are HSE06's by our DFT code for the crystal's own cell, whose atoms were relaxed likewise, but on a k-mesh and with its symmetry kept. That narrowed the gap by 0.05 eV.", "The study in r²SCAN has these doubts. At a charge of +1, but for the move of the valence-band top to HSE06's, holes are bound hardly more deeply than in the perfect crystal, if at all, and may lie on the host. So that charge isn't counted. Whether a charge more positive than 0 is stable isn't known, since that turns on an energy that this method can't give. The hybrid started only from its structures, so a level beside a charge of +1 isn't settled here either.", "At each structure's end our DFT code searched for a lower electronic state, with the net spin free. The atoms were held in that search, so it can miss a state that is lower only once they have moved. For the states that count it found none more than 0.03 eV lower.", "With r²SCAN, VASP also relaxed the states that are stable or nearly so in a larger supercell, of 120 atoms whose images lie 13.6 Å apart, and corrected them likewise. That changed their energies by +0.15 eV at +1, +0.10 eV at 0, −0.01 eV at −1 and +0.07 eV at −2. HSE06 wasn't run in that cell, and its energies at those charges are given the same changes. Any other charge takes the change of the nearest one that was repeated without a trapped carrier. Where its own hole is spread and not trapped, that state takes the change of the one without it.", "As the Fermi level rises through the gap, the defect's charge seems to go from +2 to +1, then 0, then −2. (+2/+1) isn't settled, and came out 0.46 eV above the valence-band top and 4.77 eV below the conduction-band bottom. (+1/0) isn't settled, and came out 0.91 eV above the valence-band top and 4.32 eV below the conduction-band bottom. (0/−2) lies 1.48 eV above the valence-band top and 3.75 eV below the conduction-band bottom. It takes more than one electron at once (negative U), and there the charge −1 lies 0.60 eV higher.", "Counting from the valence-band top, the study from r²SCAN's energies, in HSE06's gap of 5.28 eV on r²SCAN's structure, has (+1/0) at 0.83 eV; (0/−2) at 1.36 eV. Not all of that study's levels are settled.", "At a charge of −2, it has 4 O at 2.05 to 2.16 Å, where La had 7 O at 2.36 to 2.73 Å (of which 3 O are now 3.51 Å away), and lies 0.7 Å off the site. At a charge of 0, it has 4 O at 1.99 to 2.22 Å, where La had 7 O at 2.36 to 2.73 Å (of which 3 O are now 3.11 to 3.65 Å away), and lies 0.6 Å off the site, and one O atom has moved 1.9 Å off its site, and two O have formed a bond of 1.48 Å. At a charge of +1, with one unpaired electron and 91% of the atoms' spin on two O, it has 4 O at 1.97 to 2.13 Å, where La had 7 O at 2.36 to 2.73 Å (of which 3 O are now 3.01 to 3.75 Å away), and lies 0.7 Å off the site, and one O atom has moved 1.8 Å off its site, and two O have formed a bond of 1.31 Å. At a charge of +2, with two unpaired electrons and 86% of the atoms' spin on three O, it has 4 O at 1.95 to 2.14 Å, where La had 7 O at 2.36 to 2.73 Å (of which 3 O are now 3.05 to 3.72 Å away), and lies 0.7 Å off the site, and one O atom has moved 1.8 Å off its site, and two O have formed a bond of 1.32 Å.", "The defect's own relaxation in HSE06 gained 0.31 eV at +2, 0.23 eV at +1, 0.04 eV at 0, 0.03 eV at −1 and 0.02 eV at −2.", "The following capture's numbers are only for information, and aren't settled, since its level isn't. At a charge of +1 the defect can capture an electron from the conduction-band bottom, which frees 4.32 eV. The atoms then move, by 4.0 amu^½ Å in mass-weighted distance, and give 1.66 eV to phonons, so the emission peaks at 2.66 eV. Of that relaxation, 0.37 eV is the correction for the cell's size, mostly for the ions' polarisation beyond it. The motion and its forces are only those within the cell. By the forces that set off that motion, the phonons' mean energy is 88 meV, and so the Huang–Rhys factor is 19. That makes the band 0.90 eV wide at half its height in the cold, and 0.93 eV at 300 K. The two states' parabolas cross 1.1 eV up, which is the classical barrier to capture without light. Any error in HSE06's gap passes into these energies.", "HSE06 often makes so wide a gap too narrow, by a few tenths of an eV or, in the widest, by over 2 eV, so levels may lie further from one edge or both than is given, and one just inside the true gap may be missed.", "The search can miss holes that are trapped on separate anions, and the hybrid was given a further start for them only where its notes say so, on one choice of atoms. So a state with several holes may lie lower than any here, by some tenths of an eV or more, which would move or add levels on the valence band's side."], "on DD-RSH-CAM": ["Our DFT code then relaxed the perfect cell and six of the defect's structures in DD-RSH-CAM, on the same lattice. The perfect cell's atoms moved by up to 0.01 Å, which gained 0.03 eV, and the defect's structures were given the same moves beforehand. The valence-band top and the gap of 6.23 eV are DD-RSH-CAM's by our DFT code for the crystal's own cell, whose atoms were relaxed likewise, but on a k-mesh and with its symmetry kept. That narrowed the gap by 0.07 eV. DD-RSH-CAM's share of exact exchange falls from 100% at short range to 22% at long range, which is the inverse of the crystal's electronic permittivity, and is half way between at 0.3 Å.", "The study in r²SCAN has these doubts. At a charge of +1, but for the move of the valence-band top to HSE06's, holes are bound hardly more deeply than in the perfect crystal, if at all, and may lie on the host. So that charge isn't counted. Whether a charge more positive than 0 is stable isn't known, since that turns on an energy that this method can't give. The hybrid started only from its structures, so a level beside a charge of +1 isn't settled here either.", "At each structure's end our DFT code searched for a lower electronic state, with the net spin free. The atoms were held in that search, so it can miss a state that is lower only once they have moved. For the states that count it found none more than 0.03 eV lower.", "With r²SCAN, VASP also relaxed the states that are stable or nearly so in a larger supercell, of 120 atoms whose images lie 13.6 Å apart, and corrected them likewise. That changed their energies by +0.15 eV at +1, +0.10 eV at 0, −0.01 eV at −1 and +0.07 eV at −2. DD-RSH-CAM wasn't run in that cell, and its energies at those charges are given the same changes. Any other charge takes the change of the nearest one that was repeated without a trapped carrier. Where its own hole is spread and not trapped, that state takes the change of the one without it.", "As the Fermi level rises through the gap, the defect's charge seems to go from +2 to +1, then 0, then −2. (+2/+1) isn't settled, and came out 1.46 eV above the valence-band top and 4.77 eV below the conduction-band bottom. (+1/0) isn't settled, and came out 1.77 eV above the valence-band top and 4.47 eV below the conduction-band bottom. (0/−2) lies 2.25 eV above the valence-band top and 3.98 eV below the conduction-band bottom. It takes more than one electron at once (negative U), and there the charge −1 lies 0.36 eV higher.", "Counting from the valence-band top, the study from r²SCAN's energies, in HSE06's gap of 5.3 eV, has (+1/0) at 0.83 eV; (0/−2) at 1.36 eV. That puts (+1/0) 4.46 eV and (0/−2) 3.93 eV below HSE06's conduction-band bottom. Not all of that study's levels are settled.", "At a charge of −2, it has 4 O at 2.04 to 2.17 Å, where La had 7 O at 2.36 to 2.73 Å (of which 3 O are now 3.52 Å away), and lies 0.8 Å off the site. At a charge of 0, it has 4 O at 1.99 to 2.24 Å, where La had 7 O at 2.36 to 2.73 Å (of which 3 O are now 3.12 to 3.66 Å away), and lies 0.6 Å off the site, and one O atom has moved 1.9 Å off its site, and two O have formed a bond of 1.46 Å. At a charge of +1, with one unpaired electron and 95% of the atoms' spin on two O, it has 4 O at 1.95 to 2.14 Å, where La had 7 O at 2.36 to 2.73 Å (of which 3 O are now 3.03 to 3.77 Å away), and lies 0.7 Å off the site, and one O atom has moved 1.8 Å off its site, and two O have formed a bond of 1.30 Å. At a charge of +2, with two unpaired electrons and 91% of the atoms' spin on three O, it has 4 O at 1.93 to 2.16 Å, where La had 7 O at 2.36 to 2.73 Å (of which 3 O are now 3.05 to 3.76 Å away), and lies 0.7 Å off the site, and one O atom has moved 1.8 Å off its site, and two O have formed a bond of 1.30 Å.", "The defect's own relaxation in DD-RSH-CAM gained 0.51 eV at +2, 0.39 eV at +1, 0.09 eV at 0, 0.06 eV at −1 and 0.03 eV at −2.", "The following capture's numbers are only for information, and aren't settled, since one of its two states isn't counted as stable. At a charge of 0 the defect can capture an electron from the conduction-band bottom, which frees 3.61 eV. Its luminescence isn't settled, since a carrier has a wide orbital, which in so small a cell gains too much by exchange with itself, so these numbers are only for information. The atoms then rearrange, by 10.7 amu^½ Å in mass-weighted distance, and give 3.48 eV to phonons, so the emission peaks at 0.14 eV. Of that relaxation, 0.31 eV is the correction for the cell's size, mostly for the ions' polarisation beyond it. The motion and its forces are only those within the cell. An atom moves by 1.5 Å or more, even to the nearest copy of the final structure. By the forces that set off that motion, the phonons' mean energy is 16 meV, and so the Huang–Rhys factor is 223. That makes the band 0.55 eV wide at half its height in the cold, and 1.01 eV at 300 K. The two states' parabolas cross 0.00 eV up, which is the classical barrier to capture without light. Any error in DD-RSH-CAM's gap passes into these energies. This capture is at the level (0/−1), 2.62 eV above the valence-band top and 3.61 eV below the conduction-band bottom. That isn't among the levels above, since the state at a charge of −1 misses being stable by 0.36 eV where it comes nearest. In that state, with one unpaired electron and 88% of the atoms' spin on one O, it has 4 O at 1.99 to 2.17 Å, where La had 7 O at 2.36 to 2.73 Å (of which 3 O are now 3.38 to 3.56 Å away), and lies 0.8 Å off the site.", "In our tests on oxides of Zn, Cd or main-group metals, DD-RSH-CAM's gap was usually wider than the measured one, in nine of them by 0.7 eV on average. So this gap may be too wide, and levels may lie nearer one edge or both than is given.", "The search can miss holes that are trapped on separate anions, and the hybrid was given a further start for them only where its notes say so, on one choice of atoms. So a state with several holes may lie lower than any here, by some tenths of an eV or more, which would move or add levels on the valence band's side."]}, "run_times": ["HSE06 single point, with a search for lower states, in our DFT code, 2 runs (60 atoms): 316 to 447 s each on 8 vCPUs (Intel Xeon).", "HSE06 relaxation, with a search for lower states, in our DFT code, 7 runs (60 atoms): 415 to 3,280 s each on 8 vCPUs (AMD EPYC, Intel Xeon).", "HSE06 band edges of the host in our DFT code (5 atoms): 12 s on 16 vCPUs (AMD EPYC).", "HSE06 relaxation of the host's own cell in our DFT code (5 atoms): 23 s on 8 vCPUs (AMD EPYC).", "HSE06 band edges of the host in our DFT code (5 atoms): 26 s on 8 vCPUs (AMD EPYC).", "DD-RSH-CAM single point, with a search for lower states, in our DFT code, 2 runs (60 atoms): 1,300 to 2,731 s each on 8 vCPUs (Intel Xeon).", "DD-RSH-CAM relaxation, with a search for lower states, in our DFT code, 7 runs (60 atoms): 528 to 9,005 s each on 8 vCPUs (Intel Xeon).", "DD-RSH-CAM band edges of the host in our DFT code (5 atoms): 14 s on 16 vCPUs (AMD EPYC).", "DD-RSH-CAM relaxation of the host's own cell in our DFT code (5 atoms): 40 s on 8 vCPUs (Intel Xeon).", "DD-RSH-CAM band edges of the host in our DFT code (5 atoms): 98 s on 8 vCPUs (Intel Xeon).", "HSE06 single point of a reference in our DFT code, 2 runs (1 to 4 atoms): 10 to 67 s each on 8 vCPUs (AMD EPYC).", "r²SCAN single point, with a search for lower states, in our DFT code, 4 runs (60 atoms): 51 to 121 s each on 8 vCPUs (AMD EPYC, Intel Xeon).", "r²SCAN single point of a reference in our DFT code, 2 runs (1 to 4 atoms): 3 to 5 s each on 8 vCPUs (AMD EPYC).", "G₀W₀ of the host in our DFT code (5 atoms): 14 s on 16 vCPUs (AMD EPYC).", "G₀W₀ of a doped supercell in our DFT code, 2 runs (60 atoms): 74 to 205 s each on 16 vCPUs (AMD EPYC)."]}